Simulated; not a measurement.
{"step": "Co(tmeda)(C2H5)Cl* → Co(tmeda)(C2H4)Cl* + H*", "abbreviations": {"tmeda": "tetramethylethylenediamine, C6H16N2"}, "face": "Co(0001)", "about": "Part of a network of reactions for the thermal atomic layer deposition of Co on itself. The slab was cut from the crystal at rev-vdW-DF2's lattice (a = 2.478, c = 4.003 Å), and is 6.0 Å thick, with its lowest 50% of atoms held. It's a magnet in rev-vdW-DF2, with up to 1.7 μB on an atom, and the learned potentials that proposed its structures take no spin. In rev-vdW-DF2's tests of this slab with Cl, CO and an adatom, a finer k-mesh than the energies' moved an energy of adsorption by up to 0.02 eV (1.2%), a wider cell (where the site was the same) by 0.01 eV (0.7%), and more held layers by 0.02 eV (0.9%), where the percentages are of those energies' mean size. r²SCAN+rVV10 makes the clean slab a stronger magnet than rev-vdW-DF2 does (1.80 μB an atom against 1.67), and can stand apart on it: counted from CH₄ and H₂, it puts a C atom 0.67 eV higher, against at most 0.13 on the pure metals without spin.", "method": "Plane-wave PAW DFT in our DFT code. rev-vdW-DF2 made the structures and vibrations, from starts that learned potentials proposed, and r²SCAN+rVV10, optB88-vdW and RPBE are single points on those structures. optB88-vdW is close kin to rev-vdW-DF2, so their agreement shows little, and RPBE has no dispersion, so it binds large fragments too weakly. A star marks what is adsorbed. Each fragment is alone in its cell on a clean face, where a film that grows is crowded and rough. Energies are electronic, with no zero-point energy unless they say so. The slab is Co100, with its lowest 50 atoms held, in a cell of 1.33 nm² by 25 Å, with a dipole correction. Its k-mesh is 2×2 shifted for structures and 2×2 shifted for energies, which are extrapolated from a Gaussian smearing of 0.2 eV. Each energy had a search for lower electronic states. rev-vdW-DF2's also tested for a magnet, and the other methods have spin only where it found one. Wavenumbers are with the slab held still, so by the reduced mass the stretch of a bond to one of its atoms is too low, by up to about half where that atom is much the lighter. Reactants and products are each at their lowest found, and apart, from runs that aren't among those timed here. Atoms count as bonded within 1.22 times the sum of their covalent radii plus 0.1 Å, and hollows of different stacking aren't told apart.", "search": "The learned potential PET-MAD began 18 scans and 40 guesses with the bonds half made, and refined the lowest, which it also tried at 24 other places. Another learned potential climbed from 32 copies of the lowest tops. A second search began from a low pose of Co(tmeda)(C2H5)Cl* that DFT had relaxed, and DFT also tried pulling that apart. DFT tried 5 of the lowest paths, and a lower one may exist. Moves between sites and conformers are taken to be faster than the step. One calculator jumped between all these structures, which is the likely cause of any warning on its trajectory's energy.", "known_errors": ["Against 15 barriers of small molecules on Ru, Rh, Ir and NiAl, derived from measurements (three are those of functionals that match molecular beams, one of them RPBE), the mean absolute error was 0.41 eV (46% of the mean size) in rev-vdW-DF2, 0.50 (55%) in r²SCAN+rVV10, 0.35 (39%) in optB88-vdW and 0.16 (18%) in RPBE. On average rev-vdW-DF2 put the 7 from the gas 0.56 eV (77%) too low, the 5 splittings on the surface 0.29 eV (31%) too low and the 3 recombinations 0.28 eV (22%) too high. In rev-vdW-DF2, 29 differences between them of over 0.2 eV (0.87 on average) were 58% off, and 86% had the right sign. So rev-vdW-DF2 missed our pass mark (0.2 eV and 25%, with differences under 50% off and 85% right in sign). RPBE met it. Trends between faces are barely tested. No measured case had a halogen, a precursor or a large ligand, or was on Mo or a silicide.", "In all 26 whole reactions that were checked against tabulated enthalpies (of metal halides, carbonyls and RuO₄), all four methods put the way from the gaseous precursor to the film too far uphill, by a mean 1.6 to 1.9 eV a molecule (47% to 57% of the mean size). Their spread doesn't show this error, and how it's shared among the steps is unknown.", "A random 162 steps were searched again on PET-MAD alone, about three times as hard and from another seed. In rev-vdW-DF2 its top was over 0.1 eV lower (about 14% of a typical barrier) in 24, and that much higher in 11. Only 10 of the lower ones were converged saddles that lead to the products, and those were at most 0.5 eV lower.", "As a test of the program alone, VASP made r²SCAN+rVV10 single points on the same structures for 1099 steps of smaller fragments without spin. Its barriers differed from our DFT code's by a mean 0.004 eV (0.6% of their mean size), and by at most 0.03."], "outcome": "The top is a saddle that was converged on DFT's forces, with a negative curvature along its mode. DFT relaxations from its two sides gave the structures before and after it. Those could stop at 0.05 eV/Å, so either may be a shelf and no true minimum.", "top_above_the_reactants_eV": {"rev-vdW-DF2": 1.53, "r²SCAN+rVV10": 1.95, "optB88-vdW": 1.56, "RPBE": 1.5, "range": "0.45 eV, 28% of their mean size (0.42 eV without RPBE)"}, "reaction_energy_eV": {"rev-vdW-DF2": -0.55, "r²SCAN+rVV10": -0.5, "optB88-vdW": -0.41, "RPBE": -0.32, "range": "0.23 eV, 52% of their mean size (0.14 eV without RPBE)", "signs": "agree"}, "rates": {"about": "By transition-state theory, at kT/h over the highest in free energy of the top and the two sides, with no tunnelling, diffusion or count of equivalent paths. Where two fragments meet, a constant is per site, and is to be multiplied by both coverages. The adsorbate's atoms vibrate harmonically on a rigid slab, with imaginary modes and those under 50 cm⁻¹ raised to that, which understates the entropy of what is loosely bound.", "°C": [200, 300, 400], "forward": {"rev-vdW-DF2_zero_point_change_to_the_top_eV": -0.07, "rev-vdW-DF2_prefactor_over_the_top_at_300_°C_per_s": "8.5e+11", "log10_rate_constant_per_s": {"rev-vdW-DF2": [-3.7, -0.9, 1.0], "r²SCAN+rVV10": [-8.1, -4.6, -2.2], "optB88-vdW": [-3.9, -1.2, 0.8], "RPBE": [-3.3, -0.6, 1.2], "range": [4.8, 4.0, 3.4], "range_without_RPBE": [4.4, 3.7, 3.2]}}, "backward": {"rev-vdW-DF2_zero_point_change_to_the_top_eV": 0.07, "rev-vdW-DF2_prefactor_over_the_top_at_300_°C_per_s": "5.5e+12", "log10_rate_constant_per_s": {"rev-vdW-DF2": [-10.3, -6.2, -3.4], "r²SCAN+rVV10": [-14.2, -9.5, -6.2], "optB88-vdW": [-9.1, -5.2, -2.5], "RPBE": [-7.5, -3.9, -1.4], "range": [6.7, 5.6, 4.8], "range_without_RPBE": [5.1, 4.3, 3.7]}}}, "in_rev-vdW-DF2": {"apart": {"Co(tmeda)(C2H5)Cl*": "Co to 3 Co; C to 1 Co; Cl to 2 Co", "Co(tmeda)(C2H4)Cl*": "Co to 3 Co; C to 1 Co; C to 3 Co; Cl to 1 Co", "H*": "H to 3 Co"}, "along_the_path": {"before": {"eV_against_the_top_on_the_structures_mesh": -0.79, "parting_C5–H7_Å": 1.11, "bonded": "Co to 1 Co; Cl to 3 Co"}, "top": {"eV_against_the_top_on_the_structures_mesh": 0.0, "parting_C5–H7_Å": 1.59, "bonded": "Co to 1 Co; C to 1 Co; H to 1 Co; Cl to 3 Co"}, "after": {"eV_against_the_top_on_the_structures_mesh": -1.98, "parting_C5–H7_Å": 2.81, "bonded": "Co to 3 Co; C to 1 Co; C to 3 Co; H to 3 Co; Cl to 3 Co"}}, "at_the_top": {"bonds_to_the_slab_Å": {"Co1–Co(s)": [2.47], "C5–Co(s)": [2.19], "H7–Co(s)": [1.59], "Cl33–Co(s)": [2.34, 2.36, 2.39]}, "own_bonds_Å": {"Co1–C2": 1.98, "C2–C5": 1.5, "Co1–N13": 2.08, "C9–N13": 1.49, "N13–C14": 1.49, "N13–C18": 1.49, "C18–C21": 1.51, "Co1–N24": 2.29, "C21–N24": 1.48, "N24–C25": 1.48, "N24–C29": 1.47, "Co1–Cl33": 2.31}, "bader_charge_e": -0.17, "bader_charges_e": {"Co1": 0.63, "C2": -0.12, "C5": -0.16, "C9": 0.28, "N13": -0.91, "C14": 0.26, "C18": 0.3, "C21": 0.32, "N24": -0.94, "C25": 0.29, "C29": 0.31, "Cl33": -0.55}, "work_function_eV": {"clean": 5.22, "with_it": 3.2}, "d_band_centre_of_the_bonded_atoms_when_clean_eV": -1.39, "moment_of_the_cell_μB": {"clean": 165.6, "with_it": 163.55}, "largest_move_of_a_slab_atom_Å": 0.14, "wavenumbers_cm-1": "928i 38 47 54 77 87 98 114 137 144 156 162 190 210 212 237 241 257 269 275 284 288 308 320 342 375 394 432 453 466 472 508 543 577 681 753 761 783 904 912 937 969 990 991 997 1008 1025 1047 1070 1073 1078 1101 1136 1160 1184 1188 1202 1229 1258 1269 1331 1363 1370 1371 1389 1392 1402 1405 1415 1417 1423 1433 1437 1440 1448 1452 1456 1458 1560 2853 2881 2887 2894 2895 2901 2911 2912 2916 2952 2953 2976 2982 2990 3006 3009 3020 3035 3051 3052", "structure_Å": "Co1 0.00 0.00 2.44; C2 -1.83 -0.09 3.19; H3 -1.78 0.45 4.15; H4 -2.05 -1.14 3.42; C5 -2.91 0.50 2.32; H6 -3.92 0.16 2.61; H7 -2.87 -0.57 1.15; H8 -2.90 1.60 2.29; C9 -0.67 2.81 3.47; H10 -1.58 2.42 3.94; H11 -0.89 3.11 2.43; H12 -0.32 3.70 4.03; N13 0.40 1.77 3.46; C14 1.63 2.44 2.97; H15 2.40 1.72 2.68; H16 1.39 3.04 2.07; H17 2.02 3.14 3.74; C18 0.64 1.35 4.87; H19 0.97 2.23 5.46; H20 -0.31 1.01 5.30; C21 1.68 0.26 4.92; H22 1.90 -0.02 5.97; H23 2.63 0.61 4.47; N24 1.22 -0.92 4.15; C25 2.38 -1.70 3.68; H26 3.01 -2.01 4.53; H27 2.97 -1.10 2.98; H28 2.03 -2.60 3.15; C29 0.38 -1.76 5.02; H30 -0.01 -2.62 4.44; H31 -0.48 -1.19 5.40; H32 0.97 -2.15 5.87; Cl33 -0.33 -2.22 1.88; Co(s) -0.31 0.69 0.09; Co(s) -2.80 0.65 0.14; Co(s) 0.95 -1.48 0.06; Co(s) -0.32 -3.69 0.00; Co(s) -1.59 -1.53 0.01"}}, "notes": ["Whatever has over nine atoms other than H is in a wider cell than the rest. Each energy is taken against its own cell's clean slab.", "Past the top further bonds part, to give Co(tmeda)(C2H4)* + Cl* + H*, so the path doesn't end at the equation's products, and any backward rate follows only from detailed balance."], "doubts": ["Some of these results are doubtful; see the notes after them."], "notes_on_the_results": {"doubts": ["Co(tmeda)(C2H4)Cl* changes the cell's moment by +0.6 μB in rev-vdW-DF2, but by +2.7 in r²SCAN+rVV10, so their magnetic states may differ."]}, "run_times": ["a search for a fragment's poses with the learned potential PET-MAD (133 atoms): 2,623 s on 16 vCPUs (Intel Xeon).", "a search for a step's saddles with the learned potential PET-MAD, 2 runs (133 atoms): 3,419 to 5,094 s each on 16 vCPUs (AMD EPYC, Intel Xeon).", "rev-vdW-DF2 search for a saddle and its ends in our DFT code, with the learned potential PET-MAD choosing the steps, 3 runs (133 atoms): 9,665 to 18,294 s each on 16 vCPUs (AMD EPYC, Intel Xeon).", "rev-vdW-DF2 relaxation of a slab in our DFT code (100 atoms): 225 s on 16 vCPUs (AMD EPYC).", "rev-vdW-DF2 single point on a slab in our DFT code, with a search for lower electronic states, 3 runs (100 to 133 atoms): 552 to 1,055 s each on 16 vCPUs (Intel Xeon).", "r²SCAN+rVV10 single point on a slab in our DFT code, with a search for lower electronic states, 2 runs (100 to 133 atoms): 836 to 2,438 s each on 16 vCPUs (Intel Xeon).", "optB88-vdW single point on a slab in our DFT code, with a search for lower electronic states, 2 runs (100 to 133 atoms): 289 to 405 s each on 16 vCPUs (AMD EPYC).", "RPBE single point on a slab in our DFT code, with a search for lower electronic states, 2 runs (100 to 133 atoms): 297 to 391 s each on 16 vCPUs (AMD EPYC).", "searches for saddles and their ends with a learned potential, and not DFT (133 atoms): 34 s on one shared H100.", "rev-vdW-DF2 force constants of an adsorbate by finite differences in our DFT code, 6 runs (133 atoms): 1,968 to 6,980 s each on 16 vCPUs (AMD EPYC, Intel Xeon)."]}